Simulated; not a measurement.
{"formula": "CdCl2", "space_group": "R-3m", "property": "relaxed structure and ground state", "method": {"name": "BEEF-vdW", "program": "VASP 6.6.1", "in_general": "The crystal is relaxed with density functional theory in VASP, a plane-wave PAW code, using BEEF-vdW, a nonlocal van der Waals functional that was trained on molecules, solids and surfaces, with spin. DFT starts from a learned potential's guess (PET-MAD or PET-OMat) where that lies near the starting structure, and from the starting structure too where the guess goes far. A few collinear magnetic orders are tried wherever a moment survives, and the relaxation keeps the starting symmetry unless such an order lowers it. All this is at 0 K, for perfectly ordered crystals, without zero-point energy, spin–orbit coupling or a Hubbard U. VASP gives the energies, forces and stresses, and our own optimiser moves the atoms and the cell, with the stress corrected for the finite cutoff."}, "values": {"volume_Å3_per_atom": 27.49, "density_g_per_cm3": 3.69, "formation_energy_eV_per_atom": -1.244, "band_gap_eV": 3.48, "least_direct_gap_eV": 3.63, "magnetic_order": "none"}, "structure": {"cell": {"a": 3.937, "c": 18.437}, "sites": [["Cd", "3a", 0, 0, 0], ["Cl", "6c", 0, 0, 0.2549]], "relaxed_in": "BEEF-vdW", "starting_structure": "a measured one from the Crystallography Open Database", "before_relaxation": {"space_group": "R-3m", "cell": {"a": 3.853, "c": 17.458}, "sites": [["Cd", "3a", 0, 0, 0], ["Cl", "6c", 0, 0, 0.25]]}}, "measured": ["Measured at an unlisted temperature: a = 3.853 Å and c = 17.458 Å (Zeitschrift für Kristallographie 74, 546, 1930; COD 1011332). Cells that old were often given in kX units, and so may be 0.2% too short. The relaxed volume is 10.3% larger. In the measured cell, the relaxed fractional coordinates put every atom within 0.09 Å of its measured place."], "notes_on_the_results": {"notes": ["Relaxed CdCl₂: space group R-3m, 3 atoms in the primitive cell, 27.49 Å³ per atom, 3.69 g/cm³", "Neighbours: Cd has 6 Cl at 2.69 Å [CdCl₆ octahedron, angles 86 to 94°]. Cl has 3 Cd at 2.69 Å. The shortest Cd–Cd distance is 3.94 Å.", "The strongest bonds, judged by their lengths, form layers, and the shortest contact between those is Cl–Cl at 3.97 Å.", "Formation energy: −1.244 eV per atom, from hcp Cd (space group P6_3/mmc) and Cl₂ molecules.", "Magnetism: no moments survive from a start with parallel spins.", "Band gap (BEEF-vdW): 3.48 eV, indirect, from the zone-boundary point k = (0, 0.5, 1) to Γ. The least direct gap is 3.63 eV, at Γ. Here k is in the reciprocal axes of the conventional cell."]}, "run_times": {"this_calculation": ["VASP, BEEF-vdW single point (3 atoms, 64 k-points, spin-polarised, light settings): 15 s on 16 vCPUs (Intel Xeon).", "The learned potential PET-OMat, finite-difference Hessian to precondition DFT's relaxation, 2 runs (3 atoms): 9 to 10 s each on 4 vCPUs (Intel Xeon).", "VASP, BEEF-vdW relaxation, 2 runs (3 atoms, 3 steps): 41 s (64 k-points) and 74 s (256 k-points) on 16 vCPUs.", "VASP, BEEF-vdW single point with band energies (3 atoms, 108 k-points, bands at 105 k-points): 42 s on 16 vCPUs (Intel Xeon).", "Together these used 47 vCPU-minutes."]}}